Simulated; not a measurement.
{"formula": "La4Mg3Ni", "space_group": "P4/mmm", "property": "plasma frequency and Fermi velocity", "method": {"name": "r²SCAN", "program": "The DFT code and BoltzTraP2 26.3.1", "known_error": "In our tests on 28 metals, its plasma frequencies missed the measured ones by 13% in the median and were mostly too high, most of all in the magnets Fe and FeSn, at 1.7 and 2.6 times the measured."}, "notes": ["BoltzTraP2 interpolated the bands from 342 irreducible k-points. The sums over the Fermi surface are at 300 K, without spin–orbit coupling. The plasma frequency is Drude's, unscreened. All electrons are taken to have one mean free path λ, which isn't calculated. Correlations that make electrons heavier are left out.", "These are the figures of the magnetic order that is given, and can change much with that order."], "caution": "The crystal's structure or ground state is in some doubt; see the notes after the results.", "structure": {"cell": {"a": 3.767, "c": 16.3}, "sites": [["La", "2g", 0, 0, 0.1311], ["La", "2g", 0, 0, 0.4021], ["Mg", "1c", 0.5, 0.5, 0], ["Mg", "2h", 0.5, 0.5, 0.263], ["Ni", "1d", 0.5, 0.5, 0.5]], "relaxed_in": "r²SCAN", "starting_structure": "a calculated one from the Alexandria database"}, "values": {"plasma_frequency_eV": 3.04, "rms_fermi_velocity_1e5_m_per_s": 3.78, "resistivity_times_mean_free_path_1e-16_ohm_m2": 22.0, "lowest_plasma_frequency_eV": 2.74, "highest_plasma_frequency_eV": 3.18, "resistivity_times_mean_free_path_along_best_axis_1e-16_ohm_m2": 18.7, "resistivity_times_mean_free_path_along_worst_axis_1e-16_ohm_m2": 34.3}, "ground_state": {"method": "r²SCAN", "program": "dft", "energy_above_hull_meV_per_atom": 54, "magnetic_order": "antiferromagnetic", "kind_of_order_is_decided_in_this_method": false}, "notes_on_the_results": {"notes": ["The plasma frequency is 3.18 eV in the ab plane and 2.74 along c, with a root mean square of 3.04. On their own k-mesh, these sums have 0.72 states per eV and atom at the Fermi level.", "The resistivity times λ is 18.7 × 10⁻¹⁶ Ω m² in the ab plane and 34.3 along c, with a harmonic mean of 22.0.", "The remaining notes are on the crystal's structure and ground state.", "The magnetic order is undecided, since the lowest states are too close to rank with confidence. DFT often gives a metal weak moments that the real one lacks, so this one's may not be real."]}, "run_times": {"this_property": ["r²SCAN single point with band energies, 7 runs (16 atoms, 196 k-points, spin-polarised): from 22 s (bands at 28 k-points) to 2.9 min (bands at 320 k-points) on 16 vCPUs, summing to 9.4 min.", "BoltzTraP2, band interpolation and Boltzmann transport, 4 runs (16 atoms, 28 bands): from 4 s (28 irreducible k-points) to 6 s (342 irreducible k-points) on 4 vCPUs (AMD EPYC), summing to 21 s.", "Together these used 2.5 vCPU-hours."]}}